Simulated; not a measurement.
{"material": "P6/mmm LaGa₂(10-11) on Im-3m Na(110)", "family": "joints between two conductors", "design": {"substrate": "Na", "film": "LaGa2", "fit": 1}, "method": "One abrupt interface between two stoichiometric slabs in vacuum, at 0 K, with the film strained to the substrate. Indices are on the axes of each space group's standard setting. Each crystal was relaxed beforehand in r²SCAN+rVV10 in VASP. The learned potential PET-MAD ranked its faces and endings, and with D3 chose the arrangement, and but for magnetic metals and some other magnets set the film's thinning and inner displacements and each slab's far face, which DFT holds as they are. r²SCAN+rVV10 in our DFT code (PAW, 480 eV, dipole correction) relaxed up to 6 Å on each side of the interface, and the same atoms of each slab alone, for up to three pairs of endings. The values are those of the pair with the highest work of separation less the cost of its two cuts, which is the potential's less what the bare slabs gain in DFT.", "check_against_measurements": {"summary": "The works were compared with published values for 30 pairs. The 6 pairs of solid elements, whose values rest on estimated surface energies, were 0.27 J/m² off (root mean square), but the 24 of a metal on a carbide, nitride or boride, mostly measured as liquid drops and then raised by 28% (the median by which the solid metals' calculated surface energies exceed their liquids' measured surface tensions), were 1.3 J/m² too high on average, and their differences hardly beat predicting none (1.15 against 1.26 J/m²). The work functions of 41 faces, nearly all of elements, were 0.31 eV off, and 0.11 eV too low on average. Works between other compounds, and the distance, are unchecked. About a fifth of the library was added after this comparison: most of its magnets, ordered alloys and semimetals, every crystal of over 24 atoms, and those with Pr, Nd or a noble gas.", "properties": {"work of separation": {"bar": "missed, with an error in a change of 1.18 J/m², against a bar of 0.45 and 1.44 for predicting no change", "least_change_taken_as_resolved": "1.45 J/m²"}, "contact potential": {"bar": "missed, with an error in a change of 0.41 eV, against a bar of 0.30 and 0.82 for predicting no change", "least_change_taken_as_resolved": "0.45 eV"}}}, "warnings": ["Nothing tests how far the two crystals would react in time, or whether this interface could be grown. Other faces, endings or oxygen contents can give very different values."], "caution": "Some of these results are doubtful; see the notes after them.", "substrate": {"formula": "Na", "space_group": "Im-3m", "lattice_lengths_A": [4.183, 4.183, 4.183], "face": "(110)", "cells_in_the_ending": 1, "outer_planes_before_relaxing": "Na, Na at 3.0 Å", "bare_work_function_eV": 2.92}, "film": {"formula": "LaGa2", "space_group": "P6/mmm", "lattice_lengths_A": [4.283, 4.283, 4.457], "face": "(10-11)", "cells_in_the_ending": 1, "outer_planes_before_relaxing": "Ga, La at 0.5 Å, Ga at 1.0 Å, Ga at 2.9 Å", "on_the_relaxed_bare_face": "each element's outermost atom lies at a depth of 0.0 Å for Ga and 0.3 Å for La", "note": "The lattice lengths are the unstrained crystal's, and the bare levels the strained film's.", "bare_work_function_eV": 3.68}, "fit": "2 cells of LaGa₂(10-11) on 4 of Na(110), with [1-210] along [001], in 49.5 Å² and 46 atoms; the film is strained by +2.0% and −2.3% in the plane and +0.3% along its normal", "values": {"work_of_separation_J_per_m2": 0.92, "shortest_distance_across_A": 3.03, "contact_potential_eV": 0.76}, "standard_errors": {}, "definitions": {"work_of_separation_J_per_m2": "The energy to part the interface into two relaxed slabs, with the film still strained.", "shortest_distance_across_A": "The shortest distance between an atom of the substrate and one of the film.", "contact_potential_eV": "The film's work function less the substrate's, on the bare faces that join."}, "search": ["the learned potential PET-MAD, with D3's dispersion, relaxed 32 placings, and has a work of separation of 1.00 J/m² for this one", "LaGa₂ ends, before relaxing and in one cell of its face, in Ga, La at 0.5 Å, Ga at 1.0 Å, Ga at 2.9 Å"], "other_endings": [], "bonding": "shortest distance across 3.03 Å (Ga–Na, the film's atom first); contacts within 1.17 times their covalent radii and 0.7 Å of both atoms' shortest: Ga–Na 12.1 per nm² at 3.03–3.15 Å, La–Na 4.0 per nm² at 3.85 Å", "structure": {"cell_A": [[2.415, 3.416, 0.0], [-9.661, 6.831, 0.0], [0.0, 0.0, 38.4]], "symbols": "Na Na Na Na Na Na Na Na Na Na Na Na Na Na Na Na Ga La Ga Ga La Ga Ga La Ga Ga La Ga Ga La Ga Ga La Ga Ga La Ga Ga La Ga Ga La Ga Ga La Ga", "substrate_atoms": 16, "positions_from_the_learned_potential_A": [[-3.62, 5.12, 7.53], [-2.41, 6.83, 10.49], [-3.76, 4.99, 13.54], [-2.25, 5.91, 16.67], [-4.83, 8.54, 7.53], [-6.04, 6.83, 10.49], [-7.23, 5.28, 13.34], [-5.33, 7.03, 16.25], [-8.45, 8.54, 7.53], [-7.24, 10.24, 10.49], [1.28, 1.87, 13.55], [-8.75, 6.97, 16.68], [0.0, 5.12, 7.53], [-1.21, 3.41, 10.49], [-0.15, 5.05, 13.33], [-1.18, 2.67, 16.24], [-1.09, 4.57, 30.87], [-4.14, 4.16, 30.61], [-1.38, 2.21, 30.2], [-3.58, 6.33, 28.34], [-0.81, 4.38, 27.7], [-4.11, 4.14, 27.35], [-2.82, 3.23, 25.44], [-3.69, 6.41, 24.95], [-0.94, 4.47, 24.47], [-5.74, 5.3, 22.52], [-2.92, 3.32, 22.12], [-3.72, 6.43, 21.7], [-2.51, 5.61, 19.63], [-5.76, 5.28, 19.4], [-2.77, 3.26, 18.92], [-7.13, 6.27, 30.87], [-7.77, 9.29, 30.61], [-5.01, 7.33, 30.2], [0.04, 1.2, 28.34], [-6.85, 6.09, 27.7], [-7.73, 9.27, 27.35], [-6.44, 8.36, 25.44], [-0.07, 1.29, 24.95], [-6.98, 6.17, 24.47], [0.3, 3.59, 22.53], [-6.55, 8.43, 22.12], [-0.09, 1.31, 21.7], [-8.58, 7.27, 19.65], [0.31, 3.61, 19.4], [-6.45, 8.31, 18.91]], "relaxed_positions_A": [[-3.62, 5.12, 7.53], [-2.41, 6.83, 10.49], [-3.77, 5.02, 13.75], [-2.39, 5.83, 17.09], [-4.83, 8.54, 7.53], [-6.04, 6.83, 10.49], [-7.24, 5.3, 13.39], [-5.46, 7.22, 16.4], [-8.45, 8.54, 7.53], [-7.24, 10.24, 10.49], [1.25, 1.87, 13.75], [-8.74, 7.11, 17.09], [0.0, 5.12, 7.53], [-1.21, 3.41, 10.49], [-0.17, 5.05, 13.39], [-1.4, 2.71, 16.4], [-0.97, 4.5, 31.27], [-4.03, 4.1, 31.01], [-1.26, 2.15, 30.6], [-3.46, 6.26, 28.74], [-0.7, 4.31, 28.1], [-3.99, 4.08, 27.75], [-2.7, 3.17, 25.84], [-3.57, 6.34, 25.35], [-0.82, 4.4, 24.87], [-5.56, 5.19, 22.98], [-2.81, 3.25, 22.49], [-3.7, 6.43, 22.0], [-2.36, 5.52, 20.11], [-5.71, 5.28, 19.72], [-2.73, 3.23, 19.21], [-7.01, 6.21, 31.27], [-7.65, 9.22, 31.01], [-4.89, 7.27, 30.6], [0.16, 1.14, 28.74], [-6.73, 6.02, 28.1], [-7.62, 9.2, 27.75], [-6.32, 8.29, 25.84], [0.05, 1.22, 25.35], [-6.86, 6.11, 24.87], [0.48, 3.48, 22.98], [-6.44, 8.37, 22.49], [-0.07, 1.31, 22.0], [-8.42, 7.19, 20.11], [0.34, 3.59, 19.72], [-6.39, 8.3, 19.21]], "largest_force_eV_per_A": 0.05}, "notes_on_the_results": {"warnings": ["The joined cell has rearranged, moving an atom of Na in Na by 1.2 Å, and another search could end elsewhere.", "In the joined cell, through much of the slab of Na, some distances between neighbours have changed by about 0.3 Å beyond any strain, so it may no longer have the structure that is named."]}, "run_times": ["structure search with the learned potential PET-MAD and D3 (46 atoms): 56 s on 16 vCPUs (AMD EPYC).", "r²SCAN+rVV10 relaxation of a slab in our DFT code, 3 runs (16 to 46 atoms): 26 to 322 s each on 16 vCPUs (Intel Xeon).", "r²SCAN+rVV10 single point of a slab in our DFT code, 3 runs (16 to 46 atoms): 21 to 207 s each on 16 vCPUs (Intel Xeon)."]}